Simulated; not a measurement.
{"formula": "Sr2MgUO6", "space_group": "P2_1/c", "property": "point defect", "of": {"defect": "Mg on U's site"}, "method": {"name": "HSE06 supercell at one k-point, with the atoms held where r²SCAN left them after a search in PBEsol, and corrected for its size", "program": "VASP 6.6.1, with our DFT code for the band gap and the permittivities, and pydefect 0.10.1 for the correction", "known_error": "This sort of defect wasn't checked systematically, but donors' levels deeper than 0.1 eV were 0.3 eV from measured ones on average, and anion vacancies' 0.5 eV; it binds localised holes less deeply than our study in r²SCAN, by up to 2 eV in the widest gaps."}, "notes": ["Charges from +2 to −4 were calculated, in a supercell of 80 atoms whose images lie 11.6 Å apart. There, at one mean-value k-point, away from Γ, VASP relaxed 27 defect structures with PBEsol, and then, with r²SCAN, the best at each charge that the defect held. A relaxation stops, often at its first step in the second functional, once it is predicted to gain under 4 meV more in the first or 8 meV in the second, and that gain is counted. One that runs out of steps may have up to 50 meV left. The size correction (after Kumagai and Oba) uses a static permittivity of 13.3 to 14.7 by axis.", "Each charge's spin was chosen at a k-point that splits degenerate levels, and in PBEsol unless another came close there, so a higher one may be the true one. Only the nearest neighbours are listed, so longer bonds may be left out.", "The remaining notes are on the crystal's structure and ground state.", "Where empty 5f levels set the gap, that in r²SCAN can be far narrower than a hybrid functional's, and we haven't tested it against measurement.", "With spin–orbit coupling a gap in r²SCAN is usually too narrow, so it needn't be nearer the real one than the gap without."], "caution": "Some of these results are doubtful; see the notes after them.", "values": {"host_band_gap_eV": 4.04, "stable_charges": null, "transition_levels": [{"charges": "+1/-1", "above_valence_band_eV": null, "below_conduction_band_eV": null}, {"charges": "-1/-3", "above_valence_band_eV": 1.94, "below_conduction_band_eV": 2.1}, {"charges": "-3/-4", "above_valence_band_eV": 2.05, "below_conduction_band_eV": 1.99}]}, "structure": {"cell": {"a": 5.789, "b": 5.823, "c": 10.009, "beta": 125.16}, "sites": [["Sr", "4e", 0.2412, 0.0332, 0.7487], ["Mg", "2a", 0, 0, 0], ["U", "2d", 0.5, 0, 0.5], ["O", "4e", 0.1779, 0.2122, 0.462], ["O", "4e", 0.2468, 0.7167, 0.4592], ["O", "4e", 0.3268, 0.0186, 0.2518]], "relaxed_in": "r²SCAN", "starting_structure": "a calculated one from the Materials Project"}, "ground_state": {"method": "r²SCAN", "program": "our DFT code", "energy_above_hull_meV_per_atom": 9, "magnetic_order": "none"}, "notes_on_the_results": {"notes": ["VASP then ran HSE06 on seven of the defect's structures and on the perfect cell, with the atoms held. Those are the states that were stable in r²SCAN or might become so, and the hybrid hasn't tested any other charge. The valence-band top is the perfect cell's highest level, moved by r²SCAN's step from its k-point to the true top, and the gap of 4.0 eV is HSE06's by our DFT code. These values leave out spin–orbit coupling, which narrows the ground state's gap by 0.29 eV.", "The study in r²SCAN has these doubts. The closed shell at a charge of 0 came out unstable beside a stable open one, from whose structure it wasn't started. So a lower form or spin of it may have been missed, and its energy and levels aren't settled. By this method a hole also traps itself in the perfect crystal, by 0.44 eV, so no more than the rest of its depth binds it to the defect. The hybrid ran only on its structures, so a level beside a charge of 0 isn't settled here either.", "As the Fermi level rises through the gap, the defect's charge seems to go from +1 to −1, then −3, then −4. (+1/−1) isn't settled, and came out 1.12 eV above the valence-band top and 2.92 eV below the conduction-band bottom. It takes more than one electron at once (negative U), and there the charge 0 lies 0.79 eV higher. (−1/−3) lies 1.94 eV above the valence-band top and 2.10 eV below the conduction-band bottom. It takes more than one electron at once (negative U), and there the charge −2 lies 0.45 eV higher. (−3/−4) lies 2.05 eV above the valence-band top and 1.99 eV below the conduction-band bottom.", "Counting from the valence-band top, the study from r²SCAN's energies, in the same gap, has (+1/−1) at 1.26 eV; (−1/−2) at 1.80 eV; (−2/−3) unsettled at 1.88 eV; (−3/−4) at 2.37 eV. That study's energy at a charge of −3 isn't plain r²SCAN's, whose self-interaction tends to spread a carrier. The trapped hole's energy is taken from its orbital, as calculated in the same structure without that carrier. Not all of that study's levels are settled.", "At a charge of −4, it has 6 O at 2.11 Å, where U had 6 O at 2.08 Å. At a charge of −3, with one unpaired electron and 88% of the atoms' spin on two O, it has 6 O at 2.04 to 2.13 Å, where U had 6 O at 2.08 Å. At a charge of −1, with one unpaired electron and 80% of the atoms' spin on two O, it has 6 O at 1.96 to 2.14 Å, where U had 6 O at 2.08 Å, and one O atom has moved 1.0 Å off its site, and two O have formed a bond of 1.51 Å. At a charge of +1, with three unpaired electrons and 91% of the atoms' spin on six O, it has 6 O at 1.94 to 2.34 Å, where U had 6 O at 2.08 Å, and lies 0.3 Å off the site, and one O atom has moved 1.5 Å off its site, and two O have formed a bond of 1.41 Å.", "At a charge of +1, HSE06 leaves a force of 1.3 eV/Å, net of any in the perfect cell, on an atom, so that state might gain up to some tenths of an eV by relaxing. With self-interaction taken out, the study in r²SCAN traps a hole 2.37 eV from the valence-band top, at a charge of −3. Methods can differ by half an eV or more on such a carrier, even on one structure.", "Much of the conduction-band bottom lies on U, whose 5f levels r²SCAN misplaces, so the defect's levels are less sure than usual.", "HSE06 often makes so wide a gap too narrow, by a few tenths of an eV or, in the widest, by over 2 eV, so levels may lie further from one edge or both than is given, and one just inside the true gap may be missed."]}, "run_times": {"this_property": ["Our DFT code, r²SCAN single point (20 atoms, 36 k-points): 13 s on 4 vCPUs (AMD EPYC).", "Our DFT code, HSE06 single point with band energies (20 atoms, 36 k-points, bands at 5 k-points): 2.4 min on 16 vCPUs (AMD EPYC).", "Our DFT code, r²SCAN single point with band energies (20 atoms, 64 k-points, bands at 4 k-points): 20 s on 4 vCPUs (Intel Xeon 6975P-C).", "Our DFT code, r²SCAN DFPT Γ-point phonons, permittivity and Born charges with their ground state (20 atoms, 60 k-points, 96-point k-mesh for the field's response in a reduced basis): 82 min on 4 vCPUs (Intel Xeon Platinum 8259CL).", "pydefect, finite-size charge corrections, 43 runs: 2 to 3 s each on 4 vCPUs, summing to 94 s.", "Its runs, timed or not, include those on the perfect crystal, and the semilocal search for the defect's structures."]}}